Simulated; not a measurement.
{"formula": "TlMnCrCl6", "space_group": "P312", "property": "magnetocrystalline anisotropy and orbital moments", "method": {"name": "r²SCAN with spin–orbit coupling, in the projected form, by second variation", "program": "dft", "known_error": "On insulators with first-row d³ or high-spin d⁵ ions in our tests, it missed the measured anisotropy by up to 0.35 meV per magnetic atom. On eight of those in the DFT code, second variation missed by up to 0.13 meV, which was half of that crystal's measured value, and gave the wrong sign for one with a tiny anisotropy. r²SCAN has no unique form for spins that can tilt. On 60 random magnets with small cells, in the DFT code but with older PAW data and coarser k-meshes, the spin–orbit part in its multicollinear form, which we trust less, differed from the projected form's by a median of 21%, and had the other sign for 6. In the projected form, second variation came within 10% of self-consistent runs for 56 of the 58 of those that had both."}, "notes": ["These values belong to the calculated collinear order, which may well not be the real one, and another order would have others.", "The anisotropy is for 0 K, and includes the dipolar energy. We haven't tested the orbital moments against measurements.", "The remaining notes are on the crystal's structure and ground state.", "In our tests on five chlorides and bromides, the gap in r²SCAN with a U was up to 1.5 eV too narrow.", "r²SCAN+U+rVV10 can choose the wrong magnetic order, or give one to a crystal that really has none."], "caution": "Some of these results are doubtful; see the notes after them.", "structure": {"cell": {"a": 6.355, "c": 6.947}, "sites": [["Tl", "1a", 0, 0, 0], ["Mn", "1d", "1/3", "2/3", 0.5], ["Cr", "1f", "2/3", "1/3", 0.5], ["Cl", "6l", 0.3771, 0.0199, 0.3018]], "relaxed_in": "r²SCAN+U+rVV10 (U = 1.7 eV on Mn and 1 eV on Cr)", "starting_structure": "a calculated one from the Alexandria database"}, "values": {"anisotropy_constant_MJ_per_m3": -0.047, "anisotropy_energy_meV_per_magnetic_atom": -0.035, "easy_plane_at_right_angles_to": "c", "direction_is_clear_of_the_known_error": false, "spin_magnetisation_T": 0.38, "orbital_moments_μB": {"spins along c": {"Mn": 0.005, "Cr": -0.018}, "spins along [1 −1 0]": {"Mn": 0.004, "Cr": -0.018}}}, "ground_state": {"method": "r²SCAN+U+rVV10", "program": "dft", "energy_above_hull_meV_per_atom": 35, "magnetic_order": "ferromagnetic", "kind_of_order_is_decided_in_this_method": false}, "notes_on_the_results": {"notes": ["Spin–orbit coupling is added to the collinear state by second variation. In r²SCAN the spin moments within atomic spheres are Mn 4.45, Cr 2.71 μB. This calculation leaves out the U, so its moments and gap differ from the ground state's. The magnetic atoms are taken to be those of Mn and Cr. Without spin–orbit coupling, and on a rough k-mesh, the gap is about 1.7 eV.", "The spins come out lying in the plane at right angles to c. Along c they cost 0.0353 meV per magnetic atom more, so K = −0.047 MJ/m³. K is less than semilocal functionals usually miss by in an insulator, so which direction is easier isn't settled.", "In meV per magnetic atom, the energy along [1 −1 0] less that along c is made of +0.0013 from spin–orbit coupling in second variation and −0.0367 from the dipolar fields between the atoms (without a sample's shape). Half the change in each element's spin–orbit energy is Tl −0.0017, Mn +0.0055, Cr −0.0056, Cl +0.0033. That splits what two elements cause together equally between them, and would add up to the first part if second order were exact.", "Orbital moments are means over a site's atoms, projected on orthogonalised (Löwdin) atomic orbitals, in second variation, and positive where parallel to the atom's spin.", "The anisotropy field 2|K|/M would be 0.305 T, but no field, magnetic hardness or energy product is given as a value, since K's sign isn't settled.", "The dipolar part is summed over the spin density of the run without spin–orbit coupling. It leaves out each atom's field on itself, taking an atom to be all the points that lie nearest to it. With touching spheres as the atoms, it would be −0.0359 meV per magnetic atom, in place of −0.0367.", "In its projected form, r²SCAN sees the spin density only along the direction that is being tested, so a tilt of the spins away from that direction has no exchange field.", "The finest k-mesh has 512 points, with a smearing of 0.05 eV. The directions are compared by their free energies at that smearing. The PAW data and the cutoff, of 528 eV, are the defaults of the DFT code.", "The remaining notes are on the crystal's structure and ground state.", "The magnetic order is undecided, since the lowest states are too close to rank with confidence.", "The gap depends on the order: in r²SCAN+U+rVV10 and on the same k-points, another state, with opposed spins and no net moment, has a gap that is 0.22 eV wider."]}, "run_times": {"this_property": ["r²SCAN single point (9 atoms, 4×4×4 k-mesh, spin-polarised): 33 s on 4 vCPUs (Intel Xeon).", "NumPy and SciPy, dipolar sum over the spin density: 18 s on 4 vCPUs (Intel Xeon).", "r²SCAN single point with force-theorem magnetic anisotropy, continued from the converged state (9 atoms, 4×4×4 k-mesh, 8×8×8 k-mesh for the non-self-consistent bands, spin-polarised): 3.7 min on 4 vCPUs (Intel Xeon).", "Together these used 18 vCPU-minutes."]}}